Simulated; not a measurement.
{"formula": "Mg3HgO4", "space_group": "Pmn2_1", "property": "refractive index and optical absorption", "method": {"name": "r²SCAN by independent particles, moved to HSE06's gap, without excitons, local fields, phonons or spin–orbit coupling", "program": "dft", "known_error": "In our tests on 54 crystals with direct gaps over 1.2 eV, it missed the refractive index measured below the gap by 3% on average, while Abbe numbers were about a quarter too high, and absorption near the edge was often only half the measured."}, "notes": ["If p, d or f levels of Hg form a band edge, spin–orbit coupling mixes them, which can brighten a weak or forbidden transition, though not one that parity forbids, and can shrink the spread between polarisations.", "The onsets share the error of HSE06's gap. In our tests on 150 semiconductors to which it gave 1 to 4 eV, HSE06 missed the measured gap by 0.3 eV on average, and was up to about 1 eV too narrow in ionic ones.", "The remaining notes are on the crystal's structure and ground state.", "The gap in r²SCAN is typically 20 to 30% too narrow, by our tests."], "values": {"refractive_index_at_long_wavelengths": 1.9, "electronic_permittivity": 3.62, "refractive_index_at_589_nm": 1.99, "refractive_index_at_589_nm_by_polarisation": {"along a": 1.99, "along b": 1.96, "along c": 2.02}, "birefringence_at_long_wavelengths": 0.041, "birefringence_at_589_nm": 0.055, "abbe_number": null, "onset_of_direct_absorption_at_1_per_μm_eV": 2.82, "onset_above_band_gap_eV": 0.25, "onset_of_direct_absorption_at_10_per_μm_eV": 3.42, "direct_absorption_at_589_nm_per_μm": 0, "efficiency_of_an_ideal_solar_cell_0.5_μm_thick_by_direct_absorption_percent": 6.1}, "structure": {"cell": {"a": 6.709, "b": 5.802, "c": 5.372}, "sites": [["Mg", "2a", 0, 0.1748, 0], ["Mg", "4b", 0.2488, 0.6645, 0.9991], ["Hg", "2a", 0, 0.8349, 0.4976], ["O", "2a", 0, 0.2065, 0.3661], ["O", "2a", 0, 0.8409, 0.9268], ["O", "4b", 0.225, 0.3499, 0.8647]], "relaxed_in": "r²SCAN", "starting_structure": "a calculated one from the Alexandria database"}, "ground_state": {"method": "r²SCAN", "program": "dft", "energy_above_hull_meV_per_atom": 128, "magnetic_order": "none"}, "notes_on_the_results": {"notes": ["Every transition is moved up by 0.94 eV, which makes the least direct gap 2.67 eV, as in HSE06. The band gap in HSE06 is 2.57 eV, and without phonons nothing is absorbed between the two.", "The transition across r²SCAN's least direct gap, at Γ, is forbidden or nearly so: its Kane energy 2|p|²/m is under 0.01 eV. The first transition at that point whose mean Kane energy is 1 eV or more lies 0.12 eV higher.", "Some polarisation reaches 1 per μm at 2.78 eV, and at 3.02 eV all of them do, a spread of 0.24 eV. By axis, it is first reached at 2.78 eV along a, 3.02 eV along b and 2.99 eV along c.", "Up to 10 eV, the mean ε₂, smoothed, has a peak of 4.4 at 5.2 eV.", "The mean index rises by 0.0940 from 656 to 486 nm, for an Abbe number of 10.5, which doesn't count, since the crystal absorbs at or near those wavelengths.", "Sunlight (AM1.5G) offers 5.4 mA/cm² above the band gap of 2.57 eV, of which a film 500 nm thick on a mirror, with no reflection at its front, absorbs 3.0 by direct transitions. With only the radiative loss of a perfect absorber with that gap, a film's efficiency would be 6.1%."]}, "run_times": {"this_property": ["HSE06 single point with band energies (16 atoms, 54 k-points, bands at 6 k-points): 19 s on 16 vCPUs (AMD EPYC).", "r²SCAN single point with independent-particle optics, 2 runs (16 atoms, 96 k-points): 31 s (1 k-point for the optics, 23 empty bands) and 6.8 min (47 empty bands) on 4 vCPUs (AMD EPYC).", "Together these used 34 vCPU-minutes."]}}